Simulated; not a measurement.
{"formula": "Pd3Ag2Sb2", "space_group": "R-3m", "property": "relaxed structure and formation energy", "method": {"name": "r²SCAN", "program": "dft", "known_error": "On compounds other than oxides and halides in our tests, it missed measured formation enthalpies by 0.06 eV per atom and volumes by 1.6% on average. Its competing phases and elements may have used any of our builds. Put on one zero, their energies agreed within 0.13 meV per atom in nine of ten, but about one magnetic run in fifty ended in another state."}, "notes": ["A learned potential took the relaxation's first steps, and DFT finished it. No distortion of lower symmetry was looked for, except any that an order of spins or orbitals brings, so the crystal may be unstable against one.", "The values with spin–orbit coupling rest on a further run, with no atom moved. All the others leave it out.", "The hull is built from a list of measured and predicted phases of these elements, in the same method. Most of those were relaxed by a learned potential and then loosely by DFT, which in a few left the potential's cell as it was.", "In our tests the cohesive energies of 22 transition metals missed by 0.4 eV per atom on average, and a compound carries its elements' errors in proportion.", "The states at the Fermi level are averaged over about 0.1 eV.", "A label such as Pd1 counts that element's sites, in the structure's order.", "The formation energy is relative to fcc Pd (ferromagnetic in r²SCAN, unlike the real metal; the moments lower that metal by about 10 meV per Pd atom), fcc Ag and rhombohedral Sb.", "Our list of phases has no other structure of this formula, so none was compared."], "values": {"formation_energy_eV_per_atom": -0.257, "energy_above_hull_meV_per_atom": 56, "cohesive_energy_eV_per_atom": 3.56, "band_gap_eV": 0.0, "states_at_fermi_level_per_eV_per_atom": 0.21, "unenhanced_sommerfeld_coefficient_mJ_per_K2_per_mol_of_atoms": 0.49, "density_g_per_cm3": 10.12, "volume_Å3_per_atom": 18.26, "magnetic_order": "none", "formation_energy_with_spin_orbit_eV_per_atom": -0.25, "band_gap_with_spin_orbit_eV": 0.0, "states_at_fermi_level_with_spin_orbit_per_eV_per_atom": 0.21, "dimensions_of_bonding": 3, "is_polar": false, "nearest_neighbours_Å": {"Pd–Sb": 2.66, "Pd–Ag": 2.83}, "neighbours": {"Pd1": "2 Ag at 2.90 Å, 6 Pd at 2.93 Å and 6 Sb at 3.04 Å", "Pd2": "4 Sb (3 at 2.66 and 1 at 2.74 Å), 4 Ag (1 at 2.83 and 3 at 3.12 Å) and 3 Pd at 2.93 Å", "Ag": "5 Pd (1 at 2.83, 1 at 2.90 and 3 at 3.12 Å), 3 Ag at 2.91 Å and 3 Sb at 3.01 Å", "Sb": "7 Pd (3 at 2.66, 1 at 2.74 and 3 at 3.04 Å) and 3 Ag at 3.01 Å"}, "shortest_distances_of_other_pairs_Å": {"Sb–Sb": 3.98}, "lowest_mixture_of_other_formulas": [{"formula": "Pd2Sb", "space_group": "Cmc2_1", "share_of_atoms": 0.429, "formation_energy_eV_per_atom": -0.446, "structure_is_from": "the Materials Project"}, {"formula": "PdSb", "space_group": "P6_3/mmc", "share_of_atoms": 0.286, "formation_energy_eV_per_atom": -0.429, "structure_is_from": "the Materials Project"}, {"formula": "Ag", "share_of_atoms": 0.286}], "energy_above_that_mixture_meV_per_atom": 56}, "structure": {"cell": {"a": 4.594, "c": 20.971}, "sites": [["Pd", "3a", 0, 0, 0], ["Pd", "6c", 0, 0, 0.2735], ["Ag", "6c", 0, 0, 0.1383], ["Sb", "6c", 0, 0, 0.404]], "relaxed_in": "r²SCAN", "before_relaxation": {"source": "a calculated one from the Alexandria database", "space_group": "R-3m", "cell": {"a": 4.635, "c": 21.084}, "sites": [["Pd", "3a", 0, 0, 0], ["Pd", "6c", 0, 0, 0.274], ["Ag", "6c", 0, 0, 0.1383], ["Sb", "6c", 0, 0, 0.4047]]}}, "notes_on_the_results": {"notes": ["No lower state came from starting with parallel spins."]}, "run_times": {"relaxation_and_ground_state": ["The learned potential PET-MAD, first guess at the structure, which DFT may not use (7 atoms): 9 s on 4 vCPUs (AMD EPYC).", "r²SCAN single point, 5 runs (7 atoms): from 5 s (256 k-points, light settings) to 19 s (864 k-points) on 4 vCPUs (AMD EPYC), summing to 56 s.", "r²SCAN relaxation (7 atoms, 320 k-points, 5 steps): 15 s on 4 vCPUs (AMD EPYC).", "r²SCAN relaxation (7 atoms, 864 k-points, 5 steps): 11 s on 16 vCPUs (AMD EPYC).", "r²SCAN single point with band energies (7 atoms, 392 k-points, bands at 168 k-points): 25 s on 4 vCPUs (AMD EPYC).", "r²SCAN single point with density of states (7 atoms, 196 k-points, 1,568-point k-mesh for the density of states): 18 s on 4 vCPUs (AMD EPYC).", "r²SCAN+SOC single point with density of states (7 atoms, 196 k-points, 1,568-point k-mesh for the density of states): 21 s on 16 vCPUs (AMD EPYC).", "Together these used 17 vCPU-minutes."]}}